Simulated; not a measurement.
{"material": "A free film of non-polar orthorhombic (Pbcn) HfO2 with (100) faces, 6 layers of cations thick, at its crystal's own lattice, bare", "series": ["A free film of HfO2, about 1.5 nm thick, at its crystal's own lattice, bare. What changes is the phase and its face.", "A free film of HfO2 with faces that come from the fluorite cube's {100}, 6 layers of cations thick, at its crystal's own lattice, bare. What changes is the phase and its face.", "A free film of a compound in the phase non-polar orthorhombic (Pbcn) with (100) faces, 6 layers of cations thick, at its crystal's own lattice, bare. What changes is the compound.", "A free film of non-polar orthorhombic (Pbcn) HfO2 with (100) faces, at its crystal's own lattice, bare. What changes is the thickness.", "A free film of non-polar orthorhombic (Pbcn) HfO2 with (100) faces, 6 layers of cations thick, bare. What changes is the strain.", "A free film of non-polar orthorhombic (Pbcn) HfO2 with (100) faces, 6 layers of cations thick, at its crystal's own lattice, with both faces ended alike. What changes is the ending."], "method": "Plane-wave PAW DFT in VASP 6.6.1, with static nuclei and a 600 eV cutoff, on a neutral periodic film of Hf12O24 with 14 Å of vacuum and a dipole correction. It was cut from the crystal's r²SCAN+rVV10 structure (indexed on a cell of 4.899, 5.708 and 5.204 Å at 90.0°, 90.0° and 90.0°), with a face of 5.204 × 5.708 Å at 90.0°. Energies are on a 2×2 k-mesh that is shifted off Γ. Levels are on a 2×2 one with Γ, which can miss a band's edge, and so are HSE06's energies, as differences from r²SCAN+rVV10's. One-shot HSE06 is HSE06's energy and levels on r²SCAN+rVV10's orbitals, without self-consistency. There is no vibrational energy, substrate or electrode. The learned potential PET-MAD, with an electrostatic term of ours, relaxed 164 arrangements of a face on 1 cut between the layers of cations, with the inside held, and then 10 whole films. It also relaxed 24 starts made from the forms that like films take at another thickness or strain, in a smaller cell or in a like compound. With steps from PET-MAD, r²SCAN+rVV10 relaxed 4 structures, and this is the lowest that keeps the phase. The others ended +0.02, -1.24 and -1.36 eV from it. No larger cell was searched, and no other phase unless this film or a like one fell into it. Every atom was free, with no symmetry. The other functionals' values are single points on that structure and on its crystal's. By our own marks, a film keeps its phase if at most a twentieth of its middle layers' bonds break, as few are new, and as vectors they lie within 0.35 Å of the crystal's on average. A bond that moves by over 1.2 Å counts as broken.", "known_errors": ["r²SCAN+rVV10's bare surface energies, as means over Wulff shapes, against 17 measured on oxides, nearly all by calorimetry on powders: 28% off on average (our mark is 25%), and 7 are too large in size; the changes between them are 79% off (mark 50%), and 37 of 49 go the right way. This missed our marks. The measurements disagree too: monoclinic ZrO2 has 3.45 J/m² by its heat of solution (Radha et al., 2009), and 1.93 by that of adsorbing water (Drazin and Castro, 2015).", "r²SCAN+rVV10's shifts of the outer atoms, against 18 from diffraction on TiO2, Al2O3, MgO and ZnO: 64% off on average (our mark is 40%), and 12 are too large in size; 16 of 18 have the right sign. This missed our marks.", "The crystals' ionisation energies in HSE06, one-shot or self-consistent, against 9 from photoemission on oxides and GaN: 7% off on average (our mark is 10%), and 3 are too large in size; the changes between them are 71% off (mark 50%), and 24 of 27 go the right way. This missed our marks.", "A search with twice the effort, from another seed, found a lower form, by over 0.02 J/m², in 0 of 40 bare films that keep their phase. The largest gain was 0.00 J/m², or 0% of their mean surface energy.", "The records give the forms so found, but a film with no such start may have missed as much.", "In PBEsol, Quantum ESPRESSO's energies for each area differ from VASP's by 1.1% on average, in 82 of our bare films.", "On average over the 348 of our bare HfO2 films that had both, one-shot HSE06 differs from self-consistent HSE06 by 0.3% in the energy for each area, +0.05 eV (+0.6%) in the ionisation energy and +0.13 eV (+2.5%) in the gap.", "Another code, our DFT code, with its own PAW files, puts the polar, antipolar and tetragonal crystals' r²SCAN+rVV10 energies over the monoclinic's within 2.1 meV per cation of VASP's, and within 3.5%."], "doubts": ["Some of these results are doubtful; see the notes after them."], "thickness_at_the_crystal's_density_nm": 1.47, "r²SCAN+rVV10_phase": "Of the 36 bonds that its middle has as cut, it has broken 0, and it has made 0 new. As vectors they lie 0.03 Å from the crystal's. The coordination there is 5.9. So it keeps its phase. It is only metastable, as another film that was found lies 1.36 eV a cell (114 meV per cation) lower in r²SCAN+rVV10, at the same lattice. Of the 36 bonds that that one's middle has as cut, it has broken 19, and it has made 6 new. As vectors they lie 1.46 Å from the crystal's. The coordination there is 5.9. So it has left its phase, as it was cut. Of the compound's crystals that we calculated, each turned and strained to fit, the nearest to its middle is monoclinic (P2₁/c), with the atoms a root-mean-square 0.53 Å off, and the next is antipolar orthorhombic (Pbca), at 0.90 Å. That is no close fit.", "energies": {"about": "The film's energy over that of its crystal, for the area of its two faces, so it's their mean.", "surface_energy_J_per_m2": {"r²SCAN+rVV10": 2.347, "r²SCAN": 2.116, "PBEsol": 1.931, "LDA": 2.125, "one-shot HSE06": 1.948, "HSE06": 1.94, "spread_as_percent_of_the_main_value": 18}, "the_compound's_usual_phase": "monoclinic (P2₁/c)", "the_film's_energy_over_that_phase's_crystal_meV_per_cation": {"r²SCAN+rVV10": 845.7, "r²SCAN": 746.6, "PBEsol": 729.8, "LDA": 841.7, "one-shot HSE06": 667.6, "HSE06": 665.2}, "its_own_crystal's_part_of_that_meV_per_cation": {"r²SCAN+rVV10": 120.4, "r²SCAN": 92.7, "PBEsol": 133.1, "LDA": 184.9, "one-shot HSE06": 65.4, "HSE06": 65.5}}, "r²SCAN+rVV10_stress": {"about": "The film's stress beyond its crystal's, as the mean of its two faces. It's positive where a face would shrink, and x is along the cell's first axis.", "surface_stress_N_per_m": {"xx": -3.98, "yy": -0.75, "xy": 0.0}}, "levels_eV": {"the_top's_vacuum_over_the_bottom's": {"r²SCAN+rVV10": 0.0, "r²SCAN": 0.0, "PBEsol": 0.0, "LDA": 0.0, "HSE06": 0.0}, "about_the_edges": "Against the vacuum beside each face. The film's own edges are its last filled and first empty levels, wherever in the film they lie. The crystal's edges are those of the bulk, placed by the mean potential at the middle layers' cations, so they leave out surface states and confinement.", "the_film's_own_edges": {"r²SCAN+rVV10": {"top": {"ionisation_energy": 7.7, "electron_affinity": 3.17}, "bottom": {"ionisation_energy": 7.7, "electron_affinity": 3.17}, "gap": 4.53}, "one-shot HSE06": {"top": {"ionisation_energy": 8.46, "electron_affinity": 2.84}, "bottom": {"ionisation_energy": 8.46, "electron_affinity": 2.84}, "gap": 5.62}, "HSE06": {"top": {"ionisation_energy": 8.45, "electron_affinity": 2.91}, "bottom": {"ionisation_energy": 8.45, "electron_affinity": 2.91}, "gap": 5.54}}, "the_crystal's_edges": {"r²SCAN+rVV10": {"top": {"ionisation_energy": 8.13, "electron_affinity": 2.75}, "bottom": {"ionisation_energy": 8.14, "electron_affinity": 2.75}, "gap": 5.38}, "one-shot HSE06": {"top": {"ionisation_energy": 8.87, "electron_affinity": 2.28}, "bottom": {"ionisation_energy": 8.87, "electron_affinity": 2.28}, "gap": 6.59}, "HSE06": {"top": {"ionisation_energy": 8.87, "electron_affinity": 2.39}, "bottom": {"ionisation_energy": 8.87, "electron_affinity": 2.39}, "gap": 6.48}}}, "r²SCAN+rVV10_structure": {"about": "Coordinations are Hoppe's effective ones, with their weighted bond lengths. An anion's charge is Bader's, with its hydrogens'. A face's anions are those down to 1.2 Å under its outer layer of cations.", "space_group_within_0.05_A": "Pca2_1", "its_cut_leaves_two_like_faces": true, "the_crystal": {"coordination": 5.9, "bond_A": 2.081, "bader_charge_e": 2.67, "anions": ["8 O on 3 cations at 2.09 Å, -1.33 e"]}, "layers_of_cations_from_the_top": {"coordination": [4.7, 5.9, 5.9, 5.9, 5.9, 4.7], "bond_A": [2.01, 2.081, 2.081, 2.081, 2.081, 2.01], "bader_charge_e": [2.54, 2.66, 2.67, 2.67, 2.66, 2.54]}, "spacings_between_them_A": [2.433, 2.454, 2.447, 2.454, 2.433], "their_changes_from_the_crystal's_percent": [-0.7, 0.2, -0.1, 0.2, -0.7], "each_face's_anions_and_any_foreign_ones_inside": {"top": ["2 O on 2 cations at 1.96 Å, -1.22 e", "2 O on 3 cations at 2.07 Å, -1.30 e"], "bottom": ["2 O on 2 cations at 1.96 Å, -1.22 e", "2 O on 3 cations at 2.07 Å, -1.30 e"]}, "cell_A": [[5.204, 0.0, 0.0], [0.0, 5.708, 0.0], [0.0, 0.0, 28.3]], "fractional_positions": {"O": "0.0905 0.5957 0.7534; 0.5905 0.4040 0.7534; 0.4367 0.6025 0.6740; 0.9367 0.3973 0.6740; 0.9286 0.9013 0.6710; 0.4286 0.0985 0.6710; 0.0785 0.1063 0.5908; 0.5785 0.8935 0.5908; 0.5803 0.3911 0.5820; 0.0803 0.6087 0.5820; 0.9242 0.3947 0.5040; 0.4242 0.6051 0.5040; 0.4242 0.1051 0.4960; 0.9242 0.8947 0.4960; 0.0803 0.1087 0.4180; 0.5803 0.8911 0.4180; 0.5785 0.3935 0.4092; 0.0785 0.6063 0.4092; 0.9286 0.4012 0.3290; 0.4286 0.5985 0.3290; 0.4366 0.1025 0.3260; 0.9366 0.8973 0.3260; 0.0904 0.0957 0.2467; 0.5903 0.9042 0.2466", "Hf": "0.7865 0.6403 0.7159; 0.2865 0.3595 0.7159; 0.2476 0.8281 0.6299; 0.7476 0.1717 0.6299; 0.7515 0.6767 0.5432; 0.2515 0.3231 0.5432; 0.2515 0.8231 0.4568; 0.7515 0.1767 0.4568; 0.7476 0.6717 0.3701; 0.2476 0.3281 0.3701; 0.2864 0.8595 0.2841; 0.7864 0.1403 0.2841"}}, "notes_on_the_results": {"doubts": ["Any faces with which it leaves its phase are passed over, so its faces needn't be those that it has at other thicknesses.", "No barrier towards the lower film was calculated, so this one may only rest on a shoulder on the way there."]}, "run_times": ["a crystal's r²SCAN+rVV10 relaxation in VASP, with steps from PET-MAD, 3 runs (12 to 24 atoms): 415 to 482 s each on 16 vCPUs (AMD EPYC).", "a search of the faces with the learned potential PET-MAD, 2 runs (36 atoms): 114 to 333 s each on 16 vCPUs (AMD EPYC).", "a film's r²SCAN+rVV10 relaxation in VASP, with steps from PET-MAD, 4 runs (36 atoms): 513 to 983 s each on 16 vCPUs (AMD EPYC, Intel Xeon).", "relaxations with the learned potential PET-MAD, 4 runs (36 atoms): 46 to 84 s each on 8 vCPUs (AMD EPYC, Intel Xeon).", "a film's single points in VASP, in r²SCAN+rVV10, r²SCAN, PBEsol and the LDA, with Bader's charges by critic2 (36 atoms): 642 s on 16 vCPUs (AMD EPYC).", "a film's one-shot HSE06 single point in VASP, after one in r²SCAN+rVV10 (36 atoms): 400 s on 16 vCPUs (AMD EPYC).", "a film's HSE06 single point in VASP, after one in r²SCAN+rVV10 (36 atoms): 1,228 s on 32 vCPUs (AMD EPYC).", "a crystal's single points in VASP, in r²SCAN+rVV10, r²SCAN, PBEsol and the LDA, with Bader's charges by critic2 (12 atoms): 166 s on 8 vCPUs (AMD EPYC).", "a crystal's one-shot HSE06 single point in VASP, after one in r²SCAN+rVV10, 3 runs (12 atoms): 105 to 192 s each on 8 vCPUs (AMD EPYC).", "a crystal's HSE06 single point in VASP, after one in r²SCAN+rVV10 (12 atoms): 637 s on 16 vCPUs (AMD EPYC).", "a crystal's single points in VASP, in r²SCAN+rVV10, r²SCAN, PBEsol and the LDA, with Bader's charges by critic2, 2 runs (12 atoms): 176 to 228 s each on 16 vCPUs (AMD EPYC).", "a crystal's HSE06 single point in VASP, after one in r²SCAN+rVV10, 2 runs (12 atoms): 583 to 905 s each on 32 vCPUs (AMD EPYC).", "a crystal's r²SCAN+rVV10 relaxation in VASP, with steps from PET-MAD, 6 runs (12 atoms): 264 to 519 s each on 8 vCPUs (AMD EPYC)."]}